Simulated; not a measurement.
{"formula": "CeB4", "space_group": "P4/mbm", "property": "orbital make-up of the electronic states", "method": {"name": "r²SCAN, with Löwdin's projections of the states", "program": "our DFT code", "known_error": "In our tests on 61 crystals, our DFT code and VASP agreed within 0.05 eV on a centre and 1 point on a share nine times in ten, but another choice of orbitals often changes a share by 10 to 60% of itself, and typically moves a centre by 0.1 eV, or by 0.3 for an early metal's d and 0.7 for a metal's p."}, "notes": ["Our DFT code projects the states on free atoms' orbitals, made orthogonal by Löwdin's method, and our own script averages over energy, so counts and shares are approximate.", "A shell's centre is the mean energy of the middle 80% of its filled states, over all its element's atoms, and its marks are the means around their 10% and 90% points. Its count includes its share of the bonds, so a formally empty shell has one too.", "Energies are from the Fermi level, and states are counted down to −12 eV, or −17 for Ce 5d and B 2p. A shell may have gaps between its marks, so its centre is a mean and needn't be a level. Weight in a distant band can pull a mark far out, and the centre too.", "Densities of states are of both spins, and are converged to about 5%, except beside narrow peaks and in dips. Those at the Fermi level are averaged over about 0.1 eV, so beside a steep edge they take in its tail.", "The rest of the states lies in shells that aren't named, such as most elements' outer s, or in no orbital, as between the atoms. Most metals' empty p shells aren't projected on, so their neighbours' counts and shares take in part of that weight.", "The d shell of Ce is wide enough to take in part of the neighbours' states, so its weight in the filled states and at the Fermi level can be too high.", "These states are calculated without spin–orbit coupling, which would split Ce 4f.", "The remaining notes are on the crystal's structure and ground state.", "r²SCAN leaves the 4f electron of trivalent Ce at the Fermi level, which can make an insulator a metal. A partly filled 4f shell has several states in r²SCAN, and a calculation can end in one that is up to 0.1 eV per atom above the lowest."], "caution": "The crystal's structure or ground state is in some doubt; see the notes after the results.", "structure": {"cell": {"a": 7.178, "c": 4.076}, "sites": [["Ce", "4g", 0.1866, 0.6866, 0], ["B", "4e", 0, 0, 0.2021], ["B", "4h", 0.4116, 0.9116, 0.5], ["B", "8j", 0.0386, 0.1756, 0.5]], "relaxed_in": "r²SCAN", "starting_structure": "a measured one from the Crystallography Open Database"}, "values": {"filled_shells": {"Ce 5d": {"electrons_per_atom": 2.1, "centre_eV": -3.91, "lower_mark_eV": -9.5, "upper_mark_eV": -0.7}, "Ce 4f": {"electrons_per_atom": 1.1, "centre_eV": -0.88, "lower_mark_eV": -3.7, "upper_mark_eV": -0.1}, "B 2p": {"electrons_per_atom": 2.3, "centre_eV": -4.87, "lower_mark_eV": -10.4, "upper_mark_eV": -1.7}}, "states_at_the_fermi_level_per_eV_per_atom": 0.56, "mean_states_per_eV_per_atom_in_ranges_from_the_fermi_level": {"−1.5 to 0 eV": 0.26, "−0.3 to 0 eV": 0.4, "0 to 0.3 eV": 0.91, "0 to 1.5 eV": 1.74}, "shares_at_the_fermi_level_percent": {"Ce 4f": 75, "B 2p": 14, "Ce 5d": 10, "the rest": 2}, "states_at_the_fermi_level_per_eV_per_atom_of_its_element": {"Ce 5d": 0.28, "Ce 4f": 2.09, "B 2p": 0.097}}, "ground_state": {"method": "r²SCAN", "program": "our DFT code", "energy_above_hull_meV_per_atom": 0, "magnetic_order": "ferromagnetic", "kind_of_order_is_decided_in_this_method": false}, "notes_on_the_results": {"notes": ["Within 1.5 eV of the Fermi level the density of states, per eV and atom and averaged over about 0.1 eV, is highest (3.71) at +0.75 eV. It stays above half of that from +0.43 to +0.97 eV. Within 1.5 eV of the Fermi level it is lowest (0.17) at −0.70 eV.", "The remaining notes are on the crystal's structure and ground state.", "The magnetic order is undecided, since the lowest states are too close to rank with confidence. DFT often gives a metal weak moments that the real one lacks, so this one's may not be real."]}, "run_times": {"this_property": ["Our DFT code, r²SCAN single point with density of states (20 atoms, 225 k-points, 1,296-point k-mesh for the density of states, spin-polarised): 37 s on 16 vCPUs (AMD EPYC)."]}}